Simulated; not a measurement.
{"series": "recombinative desorption, as the reaction changes (crystal: Si; face: (001)-2×1; cover of the other sites: none; site: neighbouring atoms of two dimers in one row; top layers: with its top two layers of Ge)", "what_changes": "the reaction", "about": "These values are gathered from the members' own records, and the series may have further members that aren't given here. A pair of members is compared in the methods that have both. The methods disagree on it if two put it in opposite orders, each by more than any stated margin, and it's otherwise too close to tell if one is within that margin. Signs are counted likewise. A percentage is null where the mean size is within the margin. Agreement between methods doesn't show that they're right.", "quantities": [{"quantity": "the barrier from the lowest earlier minimum on the surface to the saddle, in eV", "methods_and_checks": ["Plane-wave PAW DFT on slabs in the DFT code, with no zero-point terms. A learned potential proposed the structures, r²SCAN+rVV10 converged them, and any other method is a single point on those. This sort of step missed our check against measurements. Against 6 measured barriers to the desorption of H₂ from Si, Ge and diamond, and of HCl and HBr from Ge, with zero-point terms added and the lowest of our mechanisms for each, r²SCAN+rVV10 was off by 0.33 eV on average (15% of their mean size), and too high in 4. On the same structures the error was 0.34 eV (15%) in HSE06-D3(BJ), 0.43 eV (19%) in rev-vdW-DF2, 0.49 eV (21%) in RPBE. Of 8 differences over 0.3 eV between those cases, r²SCAN+rVV10 had the right sign in 8, and was off by 0.63 eV (39%) on average. Most of the references rest on desorption peaks with an assumed prefactor, and are uncertain by about 15%. The largest misses, on diamond, are each for one mechanism. RPBE has no dispersion term, so can put a state that dispersion binds, as it does a large adsorbed molecule, far too high. The methods' agreement is therefore also counted without it."], "members": [{"member": "Cl* + H* → HCl(g), at neighbouring atoms of two dimers in one row (Ge–Cl and Ge–H)", "note": "Its own record lists a doubt.", "r²SCAN+rVV10": 1.27, "HSE06-D3(BJ)": 1.24, "rev-vdW-DF2": 1.05, "RPBE": 1.07}, {"member": "H* + H* → H₂(g), at neighbouring atoms of two dimers in one row (Ge–H and Ge–H)", "r²SCAN+rVV10": 1.41, "HSE06-D3(BJ)": 1.49, "rev-vdW-DF2": 1.18, "RPBE": 1.21}], "agreement": {"margin": 0.03, "all methods but RPBE": {"on_each_member's_sign": {"agree": 2, "disagree": 0}, "on_each_pair's_order": {"agree": 1, "disagree": 0}}, "all methods": {"on_each_member's_sign": {"agree": 2, "disagree": 0}, "on_each_pair's_order": {"agree": 1, "disagree": 0}}, "HSE06-D3(BJ) against r²SCAN+rVV10": {"on_each_member's_sign": {"agree": 2, "disagree": 0}, "on_each_pair's_order": {"agree": 1, "disagree": 0}, "mean_difference": 0.025, "mean_absolute_difference_as_percent_of_the_mean_size": 4.1, "mean_absolute_difference_in_changes_between_members_as_percent_of_their_mean_size": 78.6}, "rev-vdW-DF2 against r²SCAN+rVV10": {"on_each_member's_sign": {"agree": 2, "disagree": 0}, "on_each_pair's_order": {"agree": 1, "disagree": 0}, "mean_difference": -0.225, "mean_absolute_difference_as_percent_of_the_mean_size": 16.8, "mean_absolute_difference_in_changes_between_members_as_percent_of_their_mean_size": 7.1}, "RPBE against r²SCAN+rVV10": {"on_each_member's_sign": {"agree": 2, "disagree": 0}, "on_each_pair's_order": {"agree": 1, "disagree": 0}, "mean_difference": -0.2, "mean_absolute_difference_as_percent_of_the_mean_size": 14.9, "mean_absolute_difference_in_changes_between_members_as_percent_of_their_mean_size": 0.0}}}, {"quantity": "the largest rise on the whole way from the reactants to the products, any desorption included, in eV", "methods_and_checks": ["Plane-wave PAW DFT on slabs in the DFT code, with no zero-point terms. A learned potential proposed the structures, r²SCAN+rVV10 converged them, and any other method is a single point on those. This sort of step missed our check against measurements. Against 6 measured barriers to the desorption of H₂ from Si, Ge and diamond, and of HCl and HBr from Ge, with zero-point terms added and the lowest of our mechanisms for each, r²SCAN+rVV10 was off by 0.33 eV on average (15% of their mean size), and too high in 4. On the same structures the error was 0.34 eV (15%) in HSE06-D3(BJ), 0.43 eV (19%) in rev-vdW-DF2, 0.49 eV (21%) in RPBE. Of 8 differences over 0.3 eV between those cases, r²SCAN+rVV10 had the right sign in 8, and was off by 0.63 eV (39%) on average. Most of the references rest on desorption peaks with an assumed prefactor, and are uncertain by about 15%. The largest misses, on diamond, are each for one mechanism. RPBE has no dispersion term, so can put a state that dispersion binds, as it does a large adsorbed molecule, far too high. The methods' agreement is therefore also counted without it."], "members": [{"member": "Cl* + H* → HCl(g), at neighbouring atoms of two dimers in one row (Ge–Cl and Ge–H)", "note": "Its own record lists a doubt.", "r²SCAN+rVV10": 1.72, "HSE06-D3(BJ)": 1.66, "rev-vdW-DF2": 1.41, "RPBE": 1.07}, {"member": "H* + H* → H₂(g), at neighbouring atoms of two dimers in one row (Ge–H and Ge–H)", "r²SCAN+rVV10": 1.41, "HSE06-D3(BJ)": 1.49, "rev-vdW-DF2": 1.18, "RPBE": 1.21}], "agreement": {"margin": 0.03, "all methods but RPBE": {"on_each_member's_sign": {"agree": 2, "disagree": 0}, "on_each_pair's_order": {"agree": 1, "disagree": 0}}, "all methods": {"on_each_member's_sign": {"agree": 2, "disagree": 0}, "on_each_pair's_order": {"agree": 0, "disagree": 1}}, "HSE06-D3(BJ) against r²SCAN+rVV10": {"on_each_member's_sign": {"agree": 2, "disagree": 0}, "on_each_pair's_order": {"agree": 1, "disagree": 0}, "mean_difference": 0.01, "mean_absolute_difference_as_percent_of_the_mean_size": 4.5, "mean_absolute_difference_in_changes_between_members_as_percent_of_their_mean_size": 45.2}, "rev-vdW-DF2 against r²SCAN+rVV10": {"on_each_member's_sign": {"agree": 2, "disagree": 0}, "on_each_pair's_order": {"agree": 1, "disagree": 0}, "mean_difference": -0.27, "mean_absolute_difference_as_percent_of_the_mean_size": 17.3, "mean_absolute_difference_in_changes_between_members_as_percent_of_their_mean_size": 25.8}, "RPBE against r²SCAN+rVV10": {"on_each_member's_sign": {"agree": 2, "disagree": 0}, "on_each_pair's_order": {"agree": 0, "disagree": 1}, "mean_difference": -0.425, "mean_absolute_difference_as_percent_of_the_mean_size": 27.2, "mean_absolute_difference_in_changes_between_members_as_percent_of_their_mean_size": 145.2}}}, {"quantity": "the reaction energy, in eV", "methods_and_checks": ["Plane-wave PAW DFT on slabs in the DFT code, with no zero-point terms. A learned potential proposed the structures, r²SCAN+rVV10 converged them, and any other method is a single point on those. This sort of step missed our check against measurements. Against 6 measured barriers to the desorption of H₂ from Si, Ge and diamond, and of HCl and HBr from Ge, with zero-point terms added and the lowest of our mechanisms for each, r²SCAN+rVV10 was off by 0.33 eV on average (15% of their mean size), and too high in 4. On the same structures the error was 0.34 eV (15%) in HSE06-D3(BJ), 0.43 eV (19%) in rev-vdW-DF2, 0.49 eV (21%) in RPBE. Of 8 differences over 0.3 eV between those cases, r²SCAN+rVV10 had the right sign in 8, and was off by 0.63 eV (39%) on average. Most of the references rest on desorption peaks with an assumed prefactor, and are uncertain by about 15%. The largest misses, on diamond, are each for one mechanism. RPBE has no dispersion term, so can put a state that dispersion binds, as it does a large adsorbed molecule, far too high. The methods' agreement is therefore also counted without it."], "members": [{"member": "Cl* + H* → HCl(g), at neighbouring atoms of two dimers in one row (Ge–Cl and Ge–H)", "note": "Its own record lists a doubt.", "r²SCAN+rVV10": 1.72, "HSE06-D3(BJ)": 1.66, "rev-vdW-DF2": 1.41, "RPBE": 1.06}, {"member": "H* + H* → H₂(g), at neighbouring atoms of two dimers in one row (Ge–H and Ge–H)", "r²SCAN+rVV10": 0.95, "HSE06-D3(BJ)": 0.9, "rev-vdW-DF2": 0.58, "RPBE": 0.4}], "agreement": {"margin": 0.03, "all methods but RPBE": {"on_each_member's_sign": {"agree": 2, "disagree": 0}, "on_each_pair's_order": {"agree": 1, "disagree": 0}}, "all methods": {"on_each_member's_sign": {"agree": 2, "disagree": 0}, "on_each_pair's_order": {"agree": 1, "disagree": 0}}, "HSE06-D3(BJ) against r²SCAN+rVV10": {"on_each_member's_sign": {"agree": 2, "disagree": 0}, "on_each_pair's_order": {"agree": 1, "disagree": 0}, "mean_difference": -0.055, "mean_absolute_difference_as_percent_of_the_mean_size": 4.1, "mean_absolute_difference_in_changes_between_members_as_percent_of_their_mean_size": 1.3}, "rev-vdW-DF2 against r²SCAN+rVV10": {"on_each_member's_sign": {"agree": 2, "disagree": 0}, "on_each_pair's_order": {"agree": 1, "disagree": 0}, "mean_difference": -0.34, "mean_absolute_difference_as_percent_of_the_mean_size": 25.5, "mean_absolute_difference_in_changes_between_members_as_percent_of_their_mean_size": 7.8}, "RPBE against r²SCAN+rVV10": {"on_each_member's_sign": {"agree": 2, "disagree": 0}, "on_each_pair's_order": {"agree": 1, "disagree": 0}, "mean_difference": -0.605, "mean_absolute_difference_as_percent_of_the_mean_size": 45.3, "mean_absolute_difference_in_changes_between_members_as_percent_of_their_mean_size": 14.3}}}]}